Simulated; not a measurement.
{"formula": "Al8SbAs7", "space_group": "F-43m", "property": "a dopant's or impurity's charge states, levels and formation energy", "of": {"defect": "Bi on As's site", "site": ["As", "4b", 0.5, 0.5, 0.5]}, "series": ["Guests on As's site in Al8SbAs7 (F-43m)", "Bi on As's site in different crystals"], "results": {"r²SCAN": {"method": {"name": "r²SCAN supercell at one k-point, searched from several starting structures in PBEsol, corrected for its size, and set against HSE06's band edges, with the energies of the states that are stable or nearly so from a larger supercell of 128 atoms at four k-points", "program": "VASP 6.6.1 for the supercells and the alignment of the band edges, and our DFT code for the host's permittivities, gap in HSE06 and competing phases, with our own scripts for the search, the relaxations and the size correction", "known_error": "As it's run here, against 16 measured levels of s and p elements on a site (12 in Si or Ge), this method was 0.09 eV off on average, or 7% of the gap (34% at worst), where guessing mid-gap is 31% off. That passed our mark. It gave no value for 2 more. The tests of the method as it's run here weren't blind: the calculation, and our rules for which values count, were refined after results on those cases had been seen, though nothing was fitted to them. Formation energies were checked only for 8 interstitial 3d metals in Si, and were 0.43 eV (16%) from measured ones on average, and mostly too low.", "formation_energies": "They are VASP's, all lowered by 0.08 eV, which is our DFT code's difference from it on single points at a charge of 0, each with its own elements. That is because VASP's PAW files here are lighter."}, "values": {"host_band_gap_in_HSE06_eV": 1.65, "stable_charges": [0], "transition_levels": [], "formation_energy_with_fermi_level_at_valence_band_top_eV": {"0": 1.53}, "formation_energy_with_fermi_level_in_mid_gap_eV": 1.53, "growth_for_these_energies": {"chemical_potentials_from_elements_at_0_K_eV": {"Bi": 0.0, "As": 0.0}}}, "bader_charges": {"method": "Bader's partition of r²SCAN's density in our DFT code, on VASP's structures and spins, in units of e. They are usually much smaller than formal charges.", "by_the_cell's_charge": {"0": {"guest": -1.78, "atom_that_it_replaces": -2.09, "nearest_neighbours": [{"element": "Al", "count": 4, "mean_charge": 2.02, "in_the_perfect_crystal": 2.09}]}}}, "second_code": {"method": "Our DFT code repeated the stable states in r²SCAN as single points on VASP's structures and spins, with its own PAW files and its own energies of the elements. It then searched each for a lower electronic state, with the spin free and the atoms held. The structures, the band edges, any change in a larger supercell and any hydrogen-like estimate are taken from the first calculation, so those aren't checked.", "formation_energy_from_the_elements_in_mid_gap": {"VASP_eV": 1.61, "dft_eV": 1.53, "difference_as_percent": -5.1}, "search_by_charge": {"0": "It found no state more than 0.05 eV lower."}}}, "HSE06": {"method": {"name": "HSE06 supercell at one k-point, with the atoms relaxed from where r²SCAN left them after a search in PBEsol, and corrected for its size, with r²SCAN's changes of energy in a larger supercell of 128 atoms at four k-points", "program": "Our DFT code, after the semilocal runs in VASP 6.6.1, with our own scripts for the search, the relaxations and the size correction", "known_error": "As it's run here, against 18 measured levels of s and p elements on a site (13 in Si or Ge), this method was 0.08 eV off on average, or 9% of the gap (36% at worst), and mostly too high, where guessing mid-gap is 32% off. That passed our mark. The tests of the method as it's run here weren't blind: the calculation, and our rules for which values count, were refined after results on those cases had been seen, though nothing was fitted to them."}, "values": {"host_band_gap_eV": 1.66, "stable_charges": [0], "transition_levels": []}}, "DD-RSH-CAM": {"method": {"name": "DD-RSH-CAM supercell at one k-point, with the atoms relaxed from where r²SCAN left them after a search in PBEsol, and corrected for its size, with r²SCAN's changes of energy in a larger supercell of 128 atoms at four k-points", "program": "Our DFT code, after the semilocal runs in VASP 6.6.1, with our own scripts for the search, the relaxations and the size correction", "known_error": "As it's run here, against 16 measured levels of s and p elements on a site (13 in Si or Ge), this method was 0.10 eV off on average, or 10% of the gap (42% at worst), and mostly too high, where guessing mid-gap is 31% off. That passed our mark. It gave no value for 2 more. The tests of the method as it's run here weren't blind: the calculation, and our rules for which values count, were refined after results on those cases had been seen, though nothing was fitted to them."}, "values": {"host_band_gap_eV": 1.78, "stable_charges": [0], "transition_levels": []}}}, "agreement": "The functionals r²SCAN, HSE06 and DD-RSH-CAM agree that this defect stays neutral, with no donor or acceptor level. These results aren't independent: the hybrids start from r²SCAN's structures and spins, or from each other's, and try no other charge, and r²SCAN takes HSE06's band edges.", "formation_energy_from_the_elements_in_mid_gap": {"about": "The guest comes from its element at 0 K, and any atom that it replaces returns to its own, so no compound limits their chemical potentials. The Fermi level is in the middle of HSE06's gap, and each method has its own lowest charge there. The elements have r²SCAN's structures and magnetic orders in each method, but for weak moments and moves worth under 0.05 eV, and any change that r²SCAN found in a larger supercell is added in each. Unless it's noted otherwise, the r²SCAN and rev-vdW-DF2 values are VASP's, shifted by our DFT code's difference from it on single points in r²SCAN. The HSE06 value comes from the same code and supercells as its levels, with no dispersion forces. The rev-vdW-DF2 value comes from single points in VASP on r²SCAN's structures and spins, at each charge within 0.5 eV of the lowest in r²SCAN. HSE06's and rev-vdW-DF2's formation energies haven't been checked against measurements.", "r²SCAN": {"program": "VASP, shifted towards our DFT code", "charge": 0, "energy_eV": 1.53}, "HSE06": {"program": "our DFT code", "charge": 0, "energy_eV": 1.46, "by_charge_with_fermi_level_at_valence_band_top_eV": {"0": 1.46}}, "rev-vdW-DF2": {"program": "VASP, shifted towards our DFT code", "charge": 0, "energy_eV": 1.53}, "agreement": {"on_the_sign": "they agree", "spread_eV": 0.07, "spread_as_percent_of_the_mean_size": 5}}, "explaining_quantities": {"about": "These are for the first supercell, and the charges that came out stable, except those whose energy is only an estimate. Each functional relaxes from the last one's structure, and stops once it's predicted to gain under 8 meV more (16 in r²SCAN, after its first step), so distances may be a few hundredths of an Å off its own minimum, or still the last one's. One k-point can split bonds that should be equal, by as much as 6% for a soft centre in a narrow gap, and so a splitting of that size doesn't show a real distortion. A guest's move off its site may be false too. Orbitals are Kohn–Sham ones at the supercell's one k-point, which misses the band edges, and count from that functional's own valence-band top with no correction for the cell's charge, so they aren't transition levels. The nearest atoms needn't all be bonded.", "host_band_edges_on_r²SCAN's_structure_with_the_mean_potentials_aligned": {"r²SCAN": {"valence_band_top_eV": 0.0, "conduction_band_bottom_eV": 1.37}, "HSE06": {"valence_band_top_eV": -0.25, "conduction_band_bottom_eV": 1.4}}, "host_static_permittivity_in_r²SCAN_principal_values": [10.5, 10.5, 10.5], "r²SCAN": {"moments_and_shares": "within VASP's atomic spheres", "nearest_atoms_of_the_replaced_atom_Å": {"Al": [2.48, 2.48, 2.48, 2.48]}, "by_charge": {"0": {"no_atom_moved_in_this_functional": true, "nearest_atoms_Å": {"Al": [2.67, 2.67, 2.67, 2.67]}, "guest_off_its_site_Å": 0.0, "largest_move_of_a_host_atom_Å": 0.19, "the_cell's_moment_μB": 0, "highest_filled_orbital": {"eV": -0.16, "percent_on_the_guest": 6}, "lowest_empty_orbital": {"eV": 1.72, "percent_on_the_guest": 2}}}}, "HSE06": {"moments_and_shares": "Hirshfeld's and Voronoi's, in our DFT code", "nearest_atoms_of_the_replaced_atom_Å": {"Al": [2.48, 2.48, 2.48, 2.48]}, "by_charge": {"0": {"nearest_atoms_Å": {"Al": [2.65, 2.65, 2.65, 2.65]}, "guest_off_its_site_Å": 0.0, "largest_move_of_a_host_atom_Å": 0.17, "the_cell's_moment_μB": 0, "highest_filled_orbital": {"eV": -0.17, "percent_on_the_guest": 3}, "lowest_empty_orbital": {"eV": 2.04, "percent_on_the_guest": 1}}}}, "DD-RSH-CAM": {"moments_and_shares": "Hirshfeld's and Voronoi's, in our DFT code", "nearest_atoms_of_the_replaced_atom_Å": {"Al": [2.48, 2.48, 2.48, 2.48]}, "by_charge": {"0": {"nearest_atoms_Å": {"Al": [2.65, 2.65, 2.65, 2.66]}, "guest_off_its_site_Å": 0.0, "largest_move_of_a_host_atom_Å": 0.18, "the_cell's_moment_μB": 0, "highest_filled_orbital": {"eV": -0.18, "percent_on_the_guest": 3}, "lowest_empty_orbital": {"eV": 2.16, "percent_on_the_guest": 1}}}}}, "structure": {"host": {"relaxed_in": "r²SCAN", "relaxed_by": "our DFT code", "cell": {"a": 11.485}, "sites": [["Al", "16e", 0.13, 0.13, 0.13], ["Al", "16e", 0.6246, 0.6246, 0.6246], ["Sb", "4a", 0, 0, 0], ["As", "4b", 0.5, 0.5, 0.5], ["As", "24g", 0.5005, 0.25, 0.25]], "starting_structure": "an ordered model of a disordered alloy, made by putting other elements into a structure from the Materials Project or the Crystallography Open Database and relaxing it with the learned potential PET-OMat"}, "defect_in_r²SCAN": {"supercell_vectors_Å": [[0.0, 11.485, 0.0], [-11.485, 0.0, 0.0], [0.0, 0.0, 11.485]], "the_16_nearest_atoms_from_the_guest_by_charge_Å": {"0": [["Al", 1.54, 1.54, 1.54], ["Al", 1.54, -1.54, -1.54], ["Al", -1.54, 1.54, -1.54], ["Al", -1.54, -1.54, 1.54], ["As", 0.0, -2.91, 2.91], ["As", -2.91, 0.0, 2.91], ["As", 2.91, 0.0, -2.91], ["As", -2.91, -2.91, 0.0], ["As", 0.0, 2.91, -2.91], ["As", 2.91, 0.0, 2.91], ["As", 2.91, -2.91, 0.0], ["As", 2.91, 2.91, 0.0], ["As", 0.0, 2.91, 2.91], ["As", 0.0, -2.91, -2.91], ["As", -2.91, 0.0, -2.91], ["As", -2.91, 2.91, 0.0]]}}}, "notes": {"on all the methods": ["Charges from +2 to −2 were calculated, in a supercell of 64 atoms whose images lie 11.5 Å apart. There, at one mean-value k-point, away from Γ, VASP relaxed 37 defect structures with PBEsol, and then, with r²SCAN, the best at each charge that the defect held. A relaxation stops, often at its first step in the second functional, once it is predicted to gain under 4 meV more in the first or 8 meV in the second (16 after its first step), and that gain is counted. One that runs out of steps may have up to 50 meV left. The size correction (after Kumagai and Oba) uses a static permittivity of 10.5. Of the structures in PBEsol, 4 began from random distortions on the reported site, at a charge of 0. Where PBEsol left other forms near the best there, the lowest few were relaxed in r²SCAN too. That stage found no clearly lower state that is counted. Each of two sites of As had its own search through the charges. The numbers here are for the site As1, on which the defect costs least in r²SCAN, to within 0.1 eV, in mid-gap.", "Spin–orbit coupling is left out, and could move a level in the 6p shell of Bi by half an eV or more, though hardly one in its 6s shell.", "The levels on the other site are only for information, and are from r²SCAN's energies in the first supercell, counted from HSE06's valence-band top. On As2 it costs 0.06 eV more in mid-gap, and has no level in the gap.", "An electron that might trap itself beside it wasn't sought.", "Only the nearest neighbours are listed, so longer bonds may be left out.", "An element's sites are numbered in the order in which the structure lists them.", "Every value leaves out spin–orbit coupling, which in r²SCAN narrows the host's gap by 0.13 eV (9%).", "The host was relaxed with its symmetry kept. On a coarser k-mesh that both codes took, VASP's gap with the supercell's PAW files differs from our DFT code's in HSE06 by +0.020 eV (+1.2%), and in DD-RSH-CAM by +0.085 eV (+4.8%). The conduction-band bottom is set by our DFT code's gap, so depths below it from VASP's cells would change by as much against VASP's own.", "DD-RSH-CAM's share of exact exchange comes from the electronic permittivity in r²SCAN, and wasn't made self-consistent. Fitted to the screening in the random-phase approximation on r²SCAN's bands, its inverse range is 1.18 Å⁻¹.", "The search can still miss a lower structure. In 91 settled defects of a random sample, twelve further random starting structures at each charge that they held lowered the least energy at some Fermi level by over 0.1 eV in 11, in r²SCAN's first supercell. The median of those falls was 0.4 eV (17% of the gap), and the largest 1.9 eV. Counting unstable charges too, 27 of 424 states fell by over 0.1 eV. This record's values include no such further random structures.", "To scale any error here, 0.1 eV is 6% of this crystal's gap in HSE06. The tests and other runs of ours that the methods' notes cite mostly used earlier builds of the programs."], "on r²SCAN": ["Aligned by the mean electrostatic potential, HSE06's valence-band top lies 0.25 eV below r²SCAN's, and its conduction-band bottom 0.03 eV above r²SCAN's, whose gap is 1.37 eV with the supercell's settings. Unless it is said below, a deep level stays put while those edges move, so its depth changes by that edge's shift.", "With r²SCAN, VASP also relaxed the states that are stable or nearly so in a larger supercell, of 128 atoms whose images lie 16.2 Å apart, and corrected them likewise. That changed their energies by 0.00 eV at 0. In that cell they and the perfect crystal were last relaxed with four k-points in place of one, which by itself changed their energies by up to 0.01 eV. The results include those changes, while the structures are the first cell's. Any other charge takes the change of the nearest one that was repeated. Counting from the valence-band top, the first cell alone gave no level in the gap.", "The defect is neutral at every Fermi level, with no level in the gap.", "At a charge of 0, it has 4 Al at 2.67 Å, where As had 4 Al at 2.48 Å.", "The formation energies count from the elements at 0 K, and not from a real growth, since a compound that limits that is held out so that predictions can be checked on it. So they don't tell how readily the defect forms, and may be below zero."], "on HSE06": ["Our DFT code then relaxed the perfect cell and one of the defect's structures in HSE06, on the same lattice. The perfect cell's atoms moved by up to 0.01 Å, which gained 0.00 eV, and the defect's structures were given the same moves beforehand. The valence-band top and the gap of 1.66 eV are HSE06's by our DFT code for the crystal's own cell, whose atoms were relaxed likewise, but on a k-mesh and with its symmetry kept. That widened the gap by 0.01 eV.", "At each structure's end our DFT code searched for a lower electronic state, with the net spin free. The atoms were held in that search, so it can miss a state that is lower only once they have moved. For the states that count it found none more than 0.03 eV lower.", "With r²SCAN, VASP also relaxed the states that are stable or nearly so in a larger supercell, of 128 atoms whose images lie 16.2 Å apart, and corrected them likewise. That changed their energies by 0.00 eV at 0. In that cell they and the perfect crystal were last relaxed with four k-points in place of one, which by itself changed their energies by up to 0.01 eV. HSE06 wasn't run in that cell, and its energies at those charges are given the same changes. Any other charge takes the change of the nearest one that was repeated.", "The defect is neutral at every Fermi level, with no level found in the gap. No positive state was found to be stable in the gap. No negative state was found to be stable in the gap.", "Counting from the valence-band top, the study from r²SCAN's energies, in HSE06's gap of 1.65 eV on r²SCAN's structure, has no level in the gap.", "At a charge of 0, it has 4 Al at 2.65 Å, where As had 4 Al at 2.48 Å.", "The defect's own relaxation in HSE06 gained 0.01 eV at 0."], "on DD-RSH-CAM": ["Our DFT code then relaxed the perfect cell and one of the defect's structures in DD-RSH-CAM, on the same lattice. The perfect cell's atoms moved by up to 0.01 Å, which gained 0.00 eV, and the defect's structures were given the same moves beforehand. The valence-band top and the gap of 1.78 eV are DD-RSH-CAM's by our DFT code for the crystal's own cell, whose atoms were relaxed likewise, but on a k-mesh and with its symmetry kept. That hardly changed the gap. DD-RSH-CAM's share of exact exchange falls from 100% at short range to 12% at long range, which is the inverse of the crystal's electronic permittivity, and is half way between at 0.4 Å.", "At each structure's end our DFT code searched for a lower electronic state, with the net spin free. The atoms were held in that search, so it can miss a state that is lower only once they have moved. For the states that count it found none more than 0.03 eV lower.", "With r²SCAN, VASP also relaxed the states that are stable or nearly so in a larger supercell, of 128 atoms whose images lie 16.2 Å apart, and corrected them likewise. That changed their energies by 0.00 eV at 0. In that cell they and the perfect crystal were last relaxed with four k-points in place of one, which by itself changed their energies by up to 0.01 eV. DD-RSH-CAM wasn't run in that cell, and its energies at those charges are given the same changes. Any other charge takes the change of the nearest one that was repeated.", "The defect is neutral at every Fermi level, with no level found in the gap. No positive state was found to be stable in the gap. No negative state was found to be stable in the gap.", "Counting from the valence-band top, the study from r²SCAN's energies, in HSE06's gap of 1.7 eV, has no level in the gap.", "At a charge of 0, it has 4 Al at 2.65 Å, where As had 4 Al at 2.48 Å.", "The defect's own relaxation in DD-RSH-CAM gained 0.00 eV at 0."]}, "run_times": ["HSE06 single point, with a search for lower states, in our DFT code (64 atoms): 121 s on 8 vCPUs (AMD EPYC).", "HSE06 relaxation, with a search for lower states, in our DFT code, 2 runs (64 atoms): 130 to 217 s each on 8 vCPUs (AMD EPYC).", "HSE06 band edges of the host in our DFT code (16 atoms): 17 s on 16 vCPUs (AMD EPYC).", "HSE06 relaxation of the host's own cell in our DFT code (16 atoms): 30 s on 8 vCPUs (AMD EPYC).", "HSE06 band edges of the host in our DFT code (16 atoms): 30 s on 8 vCPUs (AMD EPYC).", "DD-RSH-CAM single point, with a search for lower states, in our DFT code (64 atoms): 166 s on 8 vCPUs (AMD EPYC).", "DD-RSH-CAM relaxation, with a search for lower states, in our DFT code, 2 runs (64 atoms): 114 to 492 s each on 8 vCPUs (AMD EPYC, Intel Xeon).", "DD-RSH-CAM band edges of the host in our DFT code (16 atoms): 21 s on 16 vCPUs (AMD EPYC).", "DD-RSH-CAM relaxation of the host's own cell in our DFT code (16 atoms): 45 s on 8 vCPUs (AMD EPYC).", "HSE06 single point of a reference in our DFT code, 2 runs (2 atoms): 16 to 28 s each on 8 vCPUs (AMD EPYC).", "r²SCAN single point, with a search for lower states, in our DFT code, 2 runs (64 atoms): 60 to 193 s each on 8 vCPUs (Intel Xeon).", "r²SCAN single point of a reference in our DFT code, 2 runs (2 atoms): 3 to 5 s each on 8 vCPUs (AMD EPYC)."]}